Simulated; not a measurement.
{"formula": "KEuSiS4", "space_group": "P2_1", "property": "relaxed structure and ground state", "method": {"name": "optB86b-vdW", "program": "VASP 6.6.1", "in_general": "The crystal is relaxed with density functional theory in VASP, a plane-wave PAW code, using optB86b-vdW, a nonlocal van der Waals functional, with spin. DFT starts from a learned potential's guess (PET-MAD or PET-OMat) where that lies near the starting structure, and from the starting structure too where the guess goes far. A few collinear magnetic orders are tried wherever a moment survives, and the relaxation keeps the starting symmetry unless such an order lowers it. All this is at 0 K, for perfectly ordered crystals, without zero-point energy, spin–orbit coupling or a Hubbard U. VASP gives the energies, forces and stresses, and our own optimiser moves the atoms and the cell, with the stress corrected for the finite cutoff.", "caveats": ["The ground state's runs didn't search the filling of the open d or f shell, so a state of lower energy, perhaps with a gap, may have been missed."]}, "caution": "Some of these results are doubtful; see the notes after them.", "structure": {"cell": {"a": 6.512, "b": 6.506, "c": 8.59, "beta": 108.2}, "sites": [["K", "2a", 0.2233, 0, 0.4327], ["Eu", "2a", 0.269, 0.0238, 0.9469], ["Si", "2a", 0.2847, 0.4874, 0.1859], ["S", "2a", 0.092, 0.4484, 0.936], ["S", "2a", 0.0917, 0.4855, 0.3425], ["S", "2a", 0.4764, 0.7492, 0.7658], ["S", "2a", 0.4844, 0.7553, 0.2199]], "relaxed_in": "optB86b-vdW", "starting_structure": "a measured one from the Crystallography Open Database", "before_relaxation": {"space_group": "P2_1", "cell": {"a": 6.426, "b": 6.582, "c": 8.566, "beta": 107.83}, "sites": [["K", "2a", 0.2251, 0, 0.434], ["Eu", "2a", 0.2701, 0.02, 0.9493], ["Si", "2a", 0.2835, 0.4871, 0.18], ["S", "2a", 0.0858, 0.441, 0.9343], ["S", "2a", 0.0884, 0.4863, 0.3355], ["S", "2a", 0.4795, 0.751, 0.7733], ["S", "2a", 0.4811, 0.7504, 0.2095]]}}, "values": {"volume_Å3_per_atom": 24.69, "density_g_per_cm3": 3.34, "formation_energy_eV_per_atom": -1.373, "band_gap_eV": 0.0, "magnetic_order": "ferromagnetic", "net_spin_moment_μB_per_formula_unit": 6.0, "largest_atomic_spin_moment_μB": 6.38}, "measured": ["Measured at 170 K: a = 6.426 Å, b = 6.582 Å, c = 8.566 Å and β = 107.83° (Evenson and Dorhout, Inorganic Chemistry, 2001; COD 4319634). The relaxed volume is 0.2% larger. In the measured cell, the relaxed fractional coordinates put every atom within 0.09 Å of its measured place."], "notes_on_the_results": {"notes": ["Relaxed KEuSiS₄: space group P2_1, 14 atoms in the primitive cell, 24.69 Å³ per atom, 3.34 g/cm³", "Neighbours: K has 8 S at 3.21 to 3.48 Å. Eu has 7 S at 2.85 to 2.98 Å [2 more S at 3.91 to 3.99 Å]. Si has 4 S (1 at 2.11 and 3 at 2.14 Å) [SiS₄ tetrahedron, angles 101 to 114°]. S1 has 1 Si at 2.14 Å, 2 Eu at 2.87 and 2.98 Å and 1 K at 3.21 Å. S2 has 1 Si at 2.11 Å, 1 Eu at 2.85 Å and 3 K (1 at 3.23, 1 at 3.30 and 1 at 3.48 Å). S3 and S4 have 1 Si at 2.14 Å, 2 Eu at 2.89 to 2.96 Å and 2 K at 3.26 to 3.43 Å. The shortest Eu–Si distance is 3.43 Å and K–Si 3.80 Å.", "Formation energy: −1.373 eV per atom, from bcc K (space group Im-3m), bcc Eu (space group Im-3m, antiferromagnetic in optB86b-vdW), Si (space group Fd-3m) and orthorhombic S₈ (space group Fddd).", "A moment of about 6 μB marks Eu as trivalent, or nearly so. The real trivalent ion has no moment in its ground state, since its orbital moment, which is left out here, cancels its spin. Functionals also tend to put its one empty majority-spin 4f level too low, which can make a gap far too narrow.", "Magnetism: undecided, since the lowest states are too close to rank with confidence. One has opposed spins and no net moment, and the results here are for another, which is ferromagnetic, with a net moment of 6.00 μB per formula unit (μ₀M = 0.405 T). The moments within atomic spheres, whose radii are about 0.4 of each atom's shortest bond and so grow with it, are Eu 6.38, S1 −0.06, S2 −0.05, S3 −0.09, S4 −0.09 μB.", "This is the lowest state found from 11 collinear starts. On the structure relaxed from parallel spins, rougher runs with fewer k-points give the states these energies in meV per Eu, by the share of Eu–Eu pairs that are opposed: parallel, 0; none at 4.33 Å, none at 5.07 Å and all at 8.06 Å, +3.1; 1/4 at 4.33 Å, 1/4 at 5.07 Å and 1/4 at 8.06 Å, +13.3; none at 4.33 Å, all at 5.07 Å and none at 8.06 Å, +17.4; all at 4.33 Å, none at 5.07 Å and all at 8.06 Å, +26. With the full k-points, and relaxed only where that promised a gain, the best other state lies 3.2 meV per Eu higher. The list leaves out further states, from +19.8 up.", "Band gap (optB86b-vdW): none, as the valence and conduction bands overlap, by at least 0.21 eV. The density of states at the Fermi level, averaged over about 0.1 eV, is 0.89 per eV per atom. Its spin polarisation is 97%, in favour of the majority spin. It is a half-metal: the minority spin has a gap of 3.22 eV, with the Fermi level 0.05 eV above the gap's lower edge. But optB86b-vdW puts europium's filled 4f states too high, which often closes a gap, and makes what is said of the two spins unreliable. The electrons here nearly fill whole bands, so the real crystal may well be a semiconductor."], "on_the_method": {"caveats": ["A moment of about 6 μB marks Eu as trivalent, or nearly so. The real trivalent ion has no moment in its ground state, since its orbital moment, which is left out here, cancels its spin. Functionals also tend to put its one empty majority-spin 4f level too low, which can make a gap far too narrow.", "The density of states at the Fermi level, averaged over about 0.1 eV, is 0.89 per eV per atom. Its spin polarisation is 97%, in favour of the majority spin. It is a half-metal: the minority spin has a gap of 3.22 eV, with the Fermi level 0.05 eV above the gap's lower edge. But optB86b-vdW puts europium's filled 4f states too high, which often closes a gap, and makes what is said of the two spins unreliable."]}}, "run_times": {"this_calculation": ["VASP, optB86b-vdW single point, 9 runs (14 atoms, spin-polarised): from 2.1 min (18 k-points, light settings) to 16 min (150 k-points) on 16 vCPUs, summing to 54 min.", "VASP, optB86b-vdW single point, 11 runs (spin-polarised): from 4.2 min (28 atoms, 36 k-points, light settings) to 2.7 h (56 atoms, 48 k-points) on 32 vCPUs, summing to 5.2 h.", "The learned potential PET-OMat, finite-difference Hessian to precondition DFT's relaxation, 2 runs: 8 s (14 atoms) and 26 s (56 atoms) on 4 vCPUs.", "VASP, optB86b-vdW relaxation (14 atoms, 60 k-points, spin-polarised, 5 steps): 30 min on 16 vCPUs (AMD EPYC).", "VASP, optB86b-vdW relaxation (56 atoms, 18 k-points, spin-polarised, 6 steps): 6.7 h on 32 vCPUs (Intel Xeon).", "VASP, optB86b-vdW single point with band energies (14 atoms, 192 k-points, bands at 183 k-points, spin-polarised): 18 min on 16 vCPUs (AMD EPYC).", "Together these used 410 vCPU-hours."]}}